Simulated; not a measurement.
{"subject": "A step of wet etching: the Si–N bond of Si(OH)₃–NHSi(OH)₃, attacked in water by H₂F₃⁻, with 3 further water molecules", "context": "The cluster is a free molecule that stands for one site of silicon nitride, with no lattice to hold it. The etchant is met in concentrated HF. Clusters and etchants are crossed systematically, so this needn't be a workable etch, and one step's rate isn't a film's etch rate.", "cluster_smiles": "O[Si](O)(O)[NH:2][Si:1](O)(O)O", "etchant_smiles": "[F-:3].F.F", "numbered_atoms": "1 is the centre, 2 leaves it, and 3 or an atom like it attacks. Protons on N, O, S and halogens are free to move, so the names are of the starting forms.", "total_charge": -1, "method": {"search": "A learned potential (OrbMol-v2), with a correction for the solvent that we fitted to DFT, searched at random for the complexes, intermediates and saddles, with protons passing directly or by way of the other molecules. It kept only paths on which the named etchant breaks the named bond, though a water may bind the centre too, and which leave the cluster's other bonds whole. So an attack by another of the molecules, on another bond or on a capping group may be faster. Most of that search ran on a quicker network that we taught to copy the potential, which then refined the lowest. All structures are closed shells, so no path by way of radicals, or of the solid's own electrons and holes, was searched.", "structures_and_vibrations": "B3LYP-D4 in PySCF, in a C-PCM continuum of water with SMD's radii (but at least 2 Å for metals), then converged the lowest candidates, followed each saddle downhill to both its ends by relaxations in short steps, and gave the vibrations, by differences of its forces. Its basis is def2-SVP on H to F, and def2-TZVP on heavier atoms without the main groups' f functions, with diffuse functions on N, chalcogens and halogens. Every structure, vibration and energy here is from DFT or beyond. ", "energies": "Final energies are single points by PySCF, in the def2-TZVPD basis with density fitting, in SMD's continuum of water at 25 °C, with SMD18's radii for Br and I and at least 2 Å for each metal. Elements past Kr have def2's scalar-relativistic core potentials, and there is no other relativity, no spin–orbit coupling and no counterpoise correction. The second continuum is C-PCM, with 1.2 times the van der Waals radii (1.32 Å for H, and at least 2.4 Å for metals) and no surface tensions. The values in a vacuum are on the same structures. There most ions with two or more negative charges don't bind their last electrons, which only the basis holds in. CCSD(T) is a composite estimate of its basis limit in a vacuum, with ωB97M-V's solvation energy added: Hartree–Fock in quadruple zeta, MP2's correlation extrapolated from triple and quadruple zeta (both by PySCF), and Psi4's DLPNO-CCSD(T) less its local MP2 in triple zeta, with its normal cut-offs, but for a tight one on pairs and looser ones on triples. The bases are jun-cc-pV(n+d)Z for H, B to F and Al to Cl, cc-pwCVnZ for the d block, and aug-cc-pwCVnZ less its highest diffuse shell for the heavier p block, with core potentials from Cu on. The d block's outer cores and the heavier p block's d shells are correlated, and other cores are frozen. On 14 small reactions of ours, the local approximation was 0.014 eV (0.6% of their mean size) from canonical CCSD(T) on average, and at most 0.04 eV (3%), and bound every complex a little too weakly.", "charges_and_bond_orders": "Charges, Wiberg's bond orders (both in intrinsic atomic orbitals) and frontier levels are ωB97M-V's in SMD. Atoms are numbered by their lines in that point's own structure, and angles are in degrees.", "free_energies": "A free energy adds to each method's energy the zero-point and thermal terms of a rigid rotor and harmonic oscillator, with Grimme's free-rotor entropy for soft modes, at 1 mol/L. Each state is the lowest arrangement that was found for it, with no symmetry number or entropy of conformers, so values are for one bond. Changes of conformer and of hydrogen bonds, the moves of protons away from an intermediate's centre or within the reactants' and products' complexes, and a metal's uptake of water are all taken to be fast.", "barriers_and_rates": "The barrier is the largest rise in free energy along the path, from the separate reactants, their complex, or any intermediate that is reached before that rise's top. B3LYP-D4, with estimated thermal terms, judges which minima off the path are so reached. But where such a minimum seemed deep enough to raise the barrier, and its way in lay within about 30 kJ/mol of that top, ωB97M-V at 25 °C settles it for all methods. Every method's barrier is along the path that is lowest by ωB97M-V, which needn't be its own lowest. Rates are Eyring's, with no tunnelling or recrossing. The continuum is that of pure water at 25 °C at every temperature, which is a rough stand-in for a hot or concentrated bath, and its own entropy is counted in the energy. Bringing molecules together costs a gas's entropy here, so a barrier from the separate reactants probably grows too fast with temperature, by roughly 15 kJ/mol in 100 K, and these rates give no reliable activation energy."}, "known_errors": "These calculations missed their check against measurements, in every method. On 31 measured rates of molecules in water, ωB97M-V's barriers are 13 kJ/mol (17%) off on average, which is over a hundredfold in rate. It orders 49 of 53 clearly different pairs of molecules' rates rightly, but its differences are about as far off as the measured ones are large. Against 19 etch rates of Si, Ge and their compounds, each taken as one site's barrier, it's 27 kJ/mol (30%) off, and orders only 16 of 21 clear pairs rightly, so it doesn't predict selectivities. Its 22 activation energies are 30 kJ/mol (51%) too low on average. No molecule tested an oxidation, fluoride's attack on Si, or any bond of Si or Ge but Si–O, and nothing tested HfO₂, ZrO₂, a low-k film or any III–V compound but AlN. For Si–N bonds, ωB97M-V's barriers are 38 kJ/mol (40%) too low on average against six etch rates of silicon nitride, and they wrongly make it faster than silica in dilute HF. In our own tests, three new searches in place of the one, with an earlier and less thorough way of following them up, moved 102 barriers by 4 kJ/mol (6%) on average, 13 of them by over 10, and by at most 26. Converging and vibrating the structures again in a triple-zeta basis on every atom moved 21 smaller cases' barriers by 1.2 kJ/mol (1.4%) on average, and by at most 4. The forces leave out the grid's response. Adding it, on a finer grid, moved 34 structures' free energies by 0.3 kJ/mol on average (0.4% of a typical barrier), and by at most 3.", "separate_reactants": {"about": "The zero of every level is the cluster alone at 1 mol/L, and the etchant together with its waters at 1 mol/L, each in the continuum.", "cluster": {"centre": "Si6", "centre's_charge": 1.92, "centre's_neighbours": [{"atoms": "Si6–N5", "group": "NH(Si), which leaves", "length_ang": 1.708, "bond_order": 0.77, "charge": -1.23, "hydrogen_bonds_accepted": 0}, {"atoms": "Si6–O7", "group": "OH", "length_ang": 1.647, "bond_order": 0.72, "charge": -0.89, "hydrogen_bonds_accepted": 1, "angle_from_the_leaving_atom": 103}, {"atoms": "Si6–O8", "group": "OH", "length_ang": 1.639, "bond_order": 0.75, "charge": -0.91, "hydrogen_bonds_accepted": 0, "angle_from_the_leaving_atom": 115}, {"atoms": "Si6–O9", "group": "OH", "length_ang": 1.639, "bond_order": 0.75, "charge": -0.91, "hydrogen_bonds_accepted": 0, "angle_from_the_leaving_atom": 114}], "highest_filled_eV": -10.229, "lowest_empty_eV": 0.48, "imaginary_modes_counted_as_real_per_cm": ["21i"]}, "etchant_with_its_waters": {"molecules": "HF₂⁻ + HF + 3 H₂O", "highest_filled_eV": -11.493}}, "mechanism": "associative: the centre takes a new group, and the bond breaks afterwards", "lowest_path_found": [{"point": "the reactants' complex", "molecules": "Si₂H₈NO₆⁺ + HF₂⁻ + F⁻ + 3 H₂O", "free_energy_at_25_C_kJ_per_mol": {"ωB97M-V": 5.8, "PBE0-D3(BJ)": 0.9, "r²SCAN-D4": -12.1, "LC-ωPBE-D3(BJ)": 9.6, "ωB97M-V in C-PCM": 11.0}, "energy_without_thermal_terms_by_ωB97M-V_kJ_per_mol": -77.6, "centre": "Si6", "centre's_charge": 1.92, "centre's_neighbours": [{"atoms": "Si6–N5", "group": "NH₂(Si), which leaves", "length_ang": 1.837, "bond_order": 0.54, "charge": -1.01, "hydrogen_bonds_accepted": 0}, {"atoms": "Si6–O7", "group": "OH", "length_ang": 1.614, "bond_order": 0.81, "charge": -0.93, "hydrogen_bonds_accepted": 0, "angle_from_the_leaving_atom": 105}, {"atoms": "Si6–O8", "group": "OH", "length_ang": 1.613, "bond_order": 0.8, "charge": -0.94, "hydrogen_bonds_accepted": 0, "angle_from_the_leaving_atom": 106}, {"atoms": "Si6–O9", "group": "OH", "length_ang": 1.612, "bond_order": 0.82, "charge": -0.93, "hydrogen_bonds_accepted": 0, "angle_from_the_leaving_atom": 109}]}, {"point": "saddle 1", "what": "Between the two ends of its descents, Si6–F11 forms and H24 moves from F11 to F10.", "unstable_mode_per_cm": "156i", "that_mode_mostly_changes": ["Si6–F11"], "free_energy_at_25_C_kJ_per_mol": {"ωB97M-V": 37.4, "PBE0-D3(BJ)": 40.2, "r²SCAN-D4": 25.5, "LC-ωPBE-D3(BJ)": 44.8, "ωB97M-V in C-PCM": 40.6}, "energy_without_thermal_terms_by_ωB97M-V_kJ_per_mol": -47.1, "centre": "Si6", "centre's_charge": 1.9, "centre's_neighbours": [{"atoms": "Si6–N5", "group": "NH₂(Si), which leaves", "length_ang": 1.83, "bond_order": 0.56, "charge": -0.99, "hydrogen_bonds_accepted": 0}, {"atoms": "Si6–O7", "group": "OH", "length_ang": 1.638, "bond_order": 0.75, "charge": -0.89, "hydrogen_bonds_accepted": 1, "angle_from_the_leaving_atom": 97}, {"atoms": "Si6–O8", "group": "OH", "length_ang": 1.632, "bond_order": 0.78, "charge": -0.9, "hydrogen_bonds_accepted": 0, "angle_from_the_leaving_atom": 98}, {"atoms": "Si6–O9", "group": "OH", "length_ang": 1.632, "bond_order": 0.76, "charge": -0.88, "hydrogen_bonds_accepted": 1, "angle_from_the_leaving_atom": 100}, {"atoms": "Si6–F11", "group": "F", "length_ang": 2.377, "bond_order": 0.16, "charge": -0.63, "hydrogen_bonds_accepted": 1, "angle_from_the_leaving_atom": 175}], "other_changing_bonds": [{"atoms": "F10–H24", "length_ang": 1.071, "bond_order": 0.48}, {"atoms": "F11–H24", "length_ang": 1.227, "bond_order": 0.33}]}, {"point": "intermediate 1", "what": "an adduct", "molecules": "Si₂H₈NO₆F + 2 F⁻ + H₃O⁺ + 2 H₂O", "free_energy_at_25_C_kJ_per_mol": {"ωB97M-V": -17.4, "PBE0-D3(BJ)": -14.9, "r²SCAN-D4": -31.6, "LC-ωPBE-D3(BJ)": -11.4, "ωB97M-V in C-PCM": -0.9}, "energy_without_thermal_terms_by_ωB97M-V_kJ_per_mol": -115.7, "centre": "Si6", "centre's_charge": 1.9, "centre's_neighbours": [{"atoms": "Si6–N5", "group": "NH₂(Si), which leaves", "length_ang": 2.013, "bond_order": 0.39, "charge": -0.96, "hydrogen_bonds_accepted": 0}, {"atoms": "Si6–O7", "group": "OH", "length_ang": 1.644, "bond_order": 0.75, "charge": -0.94, "hydrogen_bonds_accepted": 0, "angle_from_the_leaving_atom": 94}, {"atoms": "Si6–O8", "group": "OH", "length_ang": 1.68, "bond_order": 0.69, "charge": -0.9, "hydrogen_bonds_accepted": 1, "angle_from_the_leaving_atom": 85}, {"atoms": "Si6–O9", "group": "OH", "length_ang": 1.682, "bond_order": 0.68, "charge": -0.9, "hydrogen_bonds_accepted": 1, "angle_from_the_leaving_atom": 84}, {"atoms": "Si6–F10", "group": "F", "length_ang": 1.699, "bond_order": 0.52, "charge": -0.64, "hydrogen_bonds_accepted": 0, "angle_from_the_leaving_atom": 173}]}, {"point": "saddle 2", "what": "Between the two ends of its descents, Si6–N5 breaks and H29 moves from F11 to O15.", "unstable_mode_per_cm": "71i", "that_mode_mostly_changes": ["N5–Si6"], "free_energy_at_25_C_kJ_per_mol": {"ωB97M-V": 1.2, "PBE0-D3(BJ)": 3.3, "r²SCAN-D4": -13.7, "LC-ωPBE-D3(BJ)": 12.2, "ωB97M-V in C-PCM": 9.4}, "energy_without_thermal_terms_by_ωB97M-V_kJ_per_mol": -84.1, "centre": "Si6", "centre's_charge": 1.98, "centre's_neighbours": [{"atoms": "Si6–N5", "group": "NH₂(Si), which leaves", "length_ang": 2.758, "bond_order": 0.1, "charge": -1.04, "hydrogen_bonds_accepted": 0}, {"atoms": "Si6–O7", "group": "OH", "length_ang": 1.605, "bond_order": 0.83, "charge": -0.94, "hydrogen_bonds_accepted": 0, "angle_from_the_leaving_atom": 80}, {"atoms": "Si6–O8", "group": "OH", "length_ang": 1.638, "bond_order": 0.75, "charge": -0.91, "hydrogen_bonds_accepted": 0, "angle_from_the_leaving_atom": 75}, {"atoms": "Si6–O9", "group": "OH", "length_ang": 1.657, "bond_order": 0.68, "charge": -0.86, "hydrogen_bonds_accepted": 2, "angle_from_the_leaving_atom": 80}, {"atoms": "Si6–F10", "group": "F", "length_ang": 1.634, "bond_order": 0.59, "charge": -0.61, "hydrogen_bonds_accepted": 0, "angle_from_the_leaving_atom": 177}], "other_changing_bonds": [{"atoms": "F11–H29", "length_ang": 1.346, "bond_order": 0.25}, {"atoms": "O15–H29", "length_ang": 1.063, "bond_order": 0.59}]}, {"point": "the products' complex", "molecules": "SiH₆NO₃⁺ + SiH₃O₃F + 2 F⁻ + 3 H₂O", "free_energy_at_25_C_kJ_per_mol": {"ωB97M-V": -52.8, "PBE0-D3(BJ)": -59.0, "r²SCAN-D4": -73.7, "LC-ωPBE-D3(BJ)": -47.2, "ωB97M-V in C-PCM": -49.8}, "energy_without_thermal_terms_by_ωB97M-V_kJ_per_mol": -140.8, "centre": "Si6", "centre's_charge": 1.98, "centre's_neighbours": [{"atoms": "Si6–N5", "group": "NH₃(Si), which leaves", "length_ang": 4.592, "bond_order": 0, "charge": -0.83, "hydrogen_bonds_accepted": 0}, {"atoms": "Si6–O7", "group": "OH", "length_ang": 1.606, "bond_order": 0.82, "charge": -0.95, "hydrogen_bonds_accepted": 0}, {"atoms": "Si6–O8", "group": "OH", "length_ang": 1.637, "bond_order": 0.73, "charge": -0.91, "hydrogen_bonds_accepted": 1}, {"atoms": "Si6–O9", "group": "OH", "length_ang": 1.621, "bond_order": 0.78, "charge": -0.94, "hydrogen_bonds_accepted": 1}, {"atoms": "Si6–F10", "group": "F", "length_ang": 1.616, "bond_order": 0.61, "charge": -0.59, "hydrogen_bonds_accepted": 0}]}], "barrier": {"at_25_C_kJ_per_mol": {"ωB97M-V": 37.4, "PBE0-D3(BJ)": 40.2, "r²SCAN-D4": 37.6, "LC-ωPBE-D3(BJ)": 44.8, "ωB97M-V in C-PCM": 40.6}, "range_over_the_methods_kJ_per_mol": 7.4, "that_range_as_percent_of_ωB97M-V's_barrier": 20, "by_ωB97M-V_it_runs": "from the separate reactants to saddle 1", "its_parts_by_ωB97M-V_kJ_per_mol": {"energy_in_a_vacuum": -129.3, "the_continuum": 82.2, "zero_point_energy": 20.8, "thermal_enthalpy": -5.5, "minus_T_times_entropy": 69.1}, "the_same_rise_by_the_structures'_B3LYP-D4_kJ_per_mol": 40.1}, "rates": [{"celsius": 25, "barrier_by_ωB97M-V_kJ_per_mol": 37.4, "log10_of_the_rate_per_second_with_1_mol_per_L_of_etchant": {"ωB97M-V": 6.2, "PBE0-D3(BJ)": 5.7, "r²SCAN-D4": 6.2, "LC-ωPBE-D3(BJ)": 4.9, "ωB97M-V in C-PCM": 5.7}, "log10_of_the_dilute_rate_constant_from_the_separate_reactants_by_ωB97M-V_L_per_mol_s": 6.2}, {"celsius": 80, "barrier_by_ωB97M-V_kJ_per_mol": 50.0, "log10_of_the_rate_per_second_with_1_mol_per_L_of_etchant": {"ωB97M-V": 5.5, "PBE0-D3(BJ)": 5.1, "r²SCAN-D4": 7.2, "LC-ωPBE-D3(BJ)": 4.4, "ωB97M-V in C-PCM": 5.0}}], "another_path": {"mechanism": "associative: the centre takes a new group, and the bond breaks afterwards", "points": ["the reactants' complex", {"point": "saddle 3", "what": "Between the two ends of its descents, Si6–F10 forms.", "unstable_mode_per_cm": "147i", "that_mode_mostly_changes": ["Si6–F10"], "free_energy_at_25_C_kJ_per_mol": {"ωB97M-V": 35.8, "PBE0-D3(BJ)": 44.6, "r²SCAN-D4": 36.0, "LC-ωPBE-D3(BJ)": 46.5, "ωB97M-V in C-PCM": 37.9}, "energy_without_thermal_terms_by_ωB97M-V_kJ_per_mol": -41.8, "centre": "Si6", "centre's_charge": 1.87, "centre's_neighbours": [{"atoms": "Si6–N5", "group": "NH(Si), which leaves", "length_ang": 1.721, "bond_order": 0.75, "charge": -1.22, "hydrogen_bonds_accepted": 0}, {"atoms": "Si6–O7", "group": "OH", "length_ang": 1.653, "bond_order": 0.74, "charge": -0.91, "hydrogen_bonds_accepted": 0, "angle_from_the_leaving_atom": 118}, {"atoms": "Si6–O8", "group": "OH", "length_ang": 1.664, "bond_order": 0.7, "charge": -0.89, "hydrogen_bonds_accepted": 1, "angle_from_the_leaving_atom": 119}, {"atoms": "Si6–O9", "group": "OH", "length_ang": 1.702, "bond_order": 0.6, "charge": -0.85, "hydrogen_bonds_accepted": 2, "angle_from_the_leaving_atom": 100}, {"atoms": "Si6–F10", "group": "F", "length_ang": 2.172, "bond_order": 0.22, "charge": -0.63, "hydrogen_bonds_accepted": 1, "angle_from_the_leaving_atom": 84}]}, {"point": "intermediate 2", "what": "an adduct", "molecules": "Si₂H₇NO₆F⁻ + 2 HF + 3 H₂O", "free_energy_at_25_C_kJ_per_mol": {"ωB97M-V": 21.1, "PBE0-D3(BJ)": 28.3, "r²SCAN-D4": 14.4, "LC-ωPBE-D3(BJ)": 32.0, "ωB97M-V in C-PCM": 26.4}, "energy_without_thermal_terms_by_ωB97M-V_kJ_per_mol": -58.2, "centre": "Si6", "centre's_charge": 1.88, "centre's_neighbours": [{"atoms": "Si6–N5", "group": "NH(Si), which leaves", "length_ang": 1.732, "bond_order": 0.74, "charge": -1.21, "hydrogen_bonds_accepted": 0}, {"atoms": "Si6–O7", "group": "OH", "length_ang": 1.808, "bond_order": 0.48, "charge": -0.81, "hydrogen_bonds_accepted": 1, "angle_from_the_leaving_atom": 90}, {"atoms": "Si6–O8", "group": "OH", "length_ang": 1.713, "bond_order": 0.6, "charge": -0.83, "hydrogen_bonds_accepted": 1, "angle_from_the_leaving_atom": 118}, {"atoms": "Si6–O9", "group": "OH", "length_ang": 1.679, "bond_order": 0.71, "charge": -0.92, "hydrogen_bonds_accepted": 0, "angle_from_the_leaving_atom": 126}, {"atoms": "Si6–F10", "group": "F", "length_ang": 1.721, "bond_order": 0.48, "charge": -0.65, "hydrogen_bonds_accepted": 0, "angle_from_the_leaving_atom": 92}]}, {"point": "saddle 4", "what": "Between the two ends of its descents, H18 moves from F10 to O15, H22 moves from F12 to O4 and H24 moves from O4 to O9.", "unstable_mode_per_cm": "750i", "that_mode_mostly_changes": ["O9–H24", "O4–H24"], "free_energy_at_25_C_kJ_per_mol": {"ωB97M-V": 33.1, "PBE0-D3(BJ)": 29.6, "r²SCAN-D4": 15.0, "LC-ωPBE-D3(BJ)": 36.6, "ωB97M-V in C-PCM": 39.5}, "energy_without_thermal_terms_by_ωB97M-V_kJ_per_mol": -38.5, "centre": "Si6", "centre's_charge": 1.87, "centre's_neighbours": [{"atoms": "Si6–N5", "group": "NH(Si), which leaves", "length_ang": 1.747, "bond_order": 0.73, "charge": -1.22, "hydrogen_bonds_accepted": 0}, {"atoms": "Si6–O7", "group": "OH", "length_ang": 1.706, "bond_order": 0.63, "charge": -0.86, "hydrogen_bonds_accepted": 2, "angle_from_the_leaving_atom": 118}, {"atoms": "Si6–O8", "group": "OH", "length_ang": 1.679, "bond_order": 0.71, "charge": -0.92, "hydrogen_bonds_accepted": 0, "angle_from_the_leaving_atom": 123}, {"atoms": "Si6–O9", "group": "OH", "length_ang": 1.797, "bond_order": 0.49, "charge": -0.82, "hydrogen_bonds_accepted": 1, "angle_from_the_leaving_atom": 91}, {"atoms": "Si6–F11", "group": "F", "length_ang": 1.743, "bond_order": 0.47, "charge": -0.66, "hydrogen_bonds_accepted": 0, "angle_from_the_leaving_atom": 90}], "other_changing_bonds": [{"atoms": "O4–H22", "length_ang": 1.243, "bond_order": 0.38}, {"atoms": "O4–H24", "length_ang": 1.162, "bond_order": 0.46}, {"atoms": "O9–H24", "length_ang": 1.253, "bond_order": 0.37}, {"atoms": "F10–H18", "length_ang": 1.115, "bond_order": 0.43}, {"atoms": "F12–H22", "length_ang": 1.107, "bond_order": 0.44}, {"atoms": "O15–H18", "length_ang": 1.24, "bond_order": 0.39}]}, {"point": "intermediate 3", "what": "an adduct", "molecules": "Si₂H₈NO₆F + HF₂⁻ + 3 H₂O", "free_energy_at_25_C_kJ_per_mol": {"ωB97M-V": 3.5, "PBE0-D3(BJ)": 16.2, "r²SCAN-D4": 2.8, "LC-ωPBE-D3(BJ)": 16.1, "ωB97M-V in C-PCM": 15.7}, "energy_without_thermal_terms_by_ωB97M-V_kJ_per_mol": -78.9, "centre": "Si6", "centre's_charge": 1.88, "centre's_neighbours": [{"atoms": "Si6–N5", "group": "NH(Si), which leaves", "length_ang": 1.724, "bond_order": 0.74, "charge": -1.22, "hydrogen_bonds_accepted": 0}, {"atoms": "Si6–O7", "group": "OH", "length_ang": 1.671, "bond_order": 0.7, "charge": -0.92, "hydrogen_bonds_accepted": 0, "angle_from_the_leaving_atom": 122}, {"atoms": "Si6–O8", "group": "OH", "length_ang": 1.668, "bond_order": 0.71, "charge": -0.92, "hydrogen_bonds_accepted": 0, "angle_from_the_leaving_atom": 120}, {"atoms": "Si6–O9", "group": "OH₂", "length_ang": 1.929, "bond_order": 0.37, "charge": -0.72, "hydrogen_bonds_accepted": 0, "angle_from_the_leaving_atom": 89}, {"atoms": "Si6–F11", "group": "F", "length_ang": 1.714, "bond_order": 0.49, "charge": -0.64, "hydrogen_bonds_accepted": 0, "angle_from_the_leaving_atom": 93}]}, {"point": "saddle 5", "what": "Between the two ends of its descents, H20 moves from O7 to F11 and H28 moves from O14 to N5.", "unstable_mode_per_cm": "977i", "that_mode_mostly_changes": ["N5–H28", "O14–H28"], "free_energy_at_25_C_kJ_per_mol": {"ωB97M-V": 39.2, "PBE0-D3(BJ)": 34.1, "r²SCAN-D4": 16.3, "LC-ωPBE-D3(BJ)": 39.2, "ωB97M-V in C-PCM": 46.9}, "energy_without_thermal_terms_by_ωB97M-V_kJ_per_mol": -42.0, "centre": "Si6", "centre's_charge": 1.9, "centre's_neighbours": [{"atoms": "Si6–N5", "group": "NH(Si), which leaves", "length_ang": 1.809, "bond_order": 0.6, "charge": -1.11, "hydrogen_bonds_accepted": 1}, {"atoms": "Si6–O7", "group": "OH₂", "length_ang": 1.815, "bond_order": 0.47, "charge": -0.77, "hydrogen_bonds_accepted": 0, "angle_from_the_leaving_atom": 92}, {"atoms": "Si6–O8", "group": "OH", "length_ang": 1.679, "bond_order": 0.69, "charge": -0.87, "hydrogen_bonds_accepted": 1, "angle_from_the_leaving_atom": 117}, {"atoms": "Si6–O9", "group": "OH", "length_ang": 1.663, "bond_order": 0.73, "charge": -0.91, "hydrogen_bonds_accepted": 0, "angle_from_the_leaving_atom": 119}, {"atoms": "Si6–F10", "group": "F", "length_ang": 1.708, "bond_order": 0.5, "charge": -0.65, "hydrogen_bonds_accepted": 0, "angle_from_the_leaving_atom": 89}], "other_changing_bonds": [{"atoms": "N5–H28", "length_ang": 1.327, "bond_order": 0.4}, {"atoms": "O7–H20", "length_ang": 1.093, "bond_order": 0.54}, {"atoms": "F11–H20", "length_ang": 1.281, "bond_order": 0.29}, {"atoms": "O14–H28", "length_ang": 1.203, "bond_order": 0.44}]}, "intermediate 1", "saddle 2", "the products' complex"], "barrier_at_25_C_kJ_per_mol": {"ωB97M-V": 39.2, "PBE0-D3(BJ)": 44.6, "r²SCAN-D4": 48.1, "LC-ωPBE-D3(BJ)": 46.5, "ωB97M-V in C-PCM": 46.9}}, "net_reaction": {"about": "That bond's reaction with the neutral reagent, between separate molecules in the continuum with no explicit water, each at 1 mol/L but for water, which is pure. Against eight measured equilibria, ωB97M-V's net reactions are 28 kJ/mol (109%) too favourable for the four in which HF replaces a borate's OH, and 6 (47%) off on average for the rest. Against the NBS tables (Wagman et al., J. Phys. Chem. Ref. Data 11, Suppl. 2, 1982), ωB97M-V in SMD hydrates a lone HF 14 kJ/mol (43%) too weakly, and a water 4 kJ/mol (16%) too strongly, which by itself makes the side with HF too high.", "smiles": "F + O[Si](O)(O)N[Si](O)(O)O >> N[Si](O)(O)O + O[Si](O)(O)F", "free_energy_at_25_C_kJ_per_mol": {"ωB97M-V": -75.5, "PBE0-D3(BJ)": -70.1, "r²SCAN-D4": -78.8, "LC-ωPBE-D3(BJ)": -70.8, "CCSD(T)": -75.3, "ωB97M-V in C-PCM": -75.8}, "energy_without_thermal_terms_by_ωB97M-V_kJ_per_mol": -60.1}, "other_saddles_or_held_points": {"about": "These are the structures' own B3LYP-D4 energies, with no thermal terms, above the reactants' complex. None is on the paths above.", "list": [{"between": ["the reactants' complex", "intermediate 3"], "is_a_saddle": true, "energy_kJ_per_mol": 53.5, "changing_bonds_ang": ["Si–F 2.17", "O–H 1.35", "F–H 1.04"]}]}, "starts_in_the_search": 9081, "series": ["Si(OH)₃ bound to N, in which what changes is the group that leaves", "M(OH)₃–NHM(OH)₃, in which what changes is the element M", "Si(OH)₃–NHSi(OH)₃ with each etchant"], "structures_ang": {"the separate cluster": ["O -0.896 0.297 1.940", "Si 0.588 0.713 1.385", "O 0.859 2.322 1.573", "O 1.784 0.120 2.341", "N 0.717 0.187 -0.244", "Si -0.351 -0.601 -1.319", "O -1.670 -0.917 -0.385", "O -0.733 0.260 -2.660", "O 0.286 -1.947 -2.003", "H -1.456 -0.188 1.298", "H 0.291 2.936 1.086", "H 1.889 -0.842 2.390", "H 1.627 0.395 -0.664", "H -2.486 -1.257 -0.782", "H -1.093 1.152 -2.542", "H 0.642 -2.630 -1.414"], "the reactants' complex": ["O 1.184 0.781 2.818", "Si 0.608 1.215 1.371", "O -0.985 1.506 1.325", "O 1.474 2.449 0.816", "N 0.901 -0.179 0.220", "Si 0.065 -1.807 0.382", "O 0.735 -2.747 -0.746", "O -1.512 -1.499 0.238", "O 0.417 -2.445 1.820", "F 0.246 0.684 -2.256", "F -2.366 0.109 3.191", "F -0.438 -1.024 3.817", "O 1.094 3.086 -1.714", "O -2.251 0.107 -1.729", "O 0.836 -1.696 -3.185", "H 0.664 0.115 3.338", "H -1.598 1.032 1.932", "H 1.342 2.764 -0.131", "H 1.917 -0.354 0.198", "H 0.792 -2.417 -1.692", "H -1.855 -0.922 -0.509", "H 0.067 -2.001 2.639", "H 0.682 0.175 -0.758", "H -1.535 -0.432 3.511", "H 0.371 3.720 -1.836", "H 0.737 2.212 -2.031", "H -2.635 -0.364 -2.483", "H -1.345 0.388 -2.028", "H 1.728 -1.710 -3.564", "H 0.662 -0.745 -2.953"], "saddle 1": ["O 1.078 1.881 2.595", "Si 0.368 0.517 2.068", "O 0.652 -0.658 3.126", "O -1.183 0.749 1.681", "N 1.231 0.072 0.512", "Si 1.086 1.151 -0.959", "O 1.150 2.587 -0.174", "O 2.413 0.638 -1.757", "O -0.368 0.670 -1.523", "F -0.992 2.172 -3.694", "F 1.061 2.649 -2.804", "F -0.529 -2.771 2.581", "O -1.747 -1.721 -1.229", "O -2.541 -1.498 1.432", "O 0.508 -2.629 0.144", "H 1.213 2.563 1.909", "H 0.177 -1.557 2.970", "H -1.772 -0.064 1.578", "H 0.959 -0.922 0.273", "H 1.121 3.374 -0.741", "H 2.583 1.095 -2.597", "H -0.759 1.122 -2.303", "H 2.234 -0.009 0.734", "H -0.020 2.466 -3.354", "H -1.307 -0.860 -1.406", "H -2.198 -1.971 -2.049", "H -1.873 -2.076 1.886", "H -2.402 -1.665 0.474", "H 0.139 -2.796 1.049", "H -0.284 -2.510 -0.422"], "intermediate 1": ["O -0.149 -1.943 -2.821", "Si -0.586 -1.644 -1.280", "O -0.062 -2.812 -0.284", "O -2.195 -1.433 -1.255", "N 0.201 -0.108 -0.800", "Si 2.198 0.150 -0.748", "O 2.404 -0.818 0.565", "O 2.163 -0.512 -2.291", "O 1.808 1.762 -0.469", "F 3.861 0.482 -0.859", "F 0.475 -1.871 2.028", "F -2.905 -0.253 0.911", "O -2.379 2.217 0.077", "O -0.102 2.213 1.618", "O -1.074 -0.063 2.529", "H 0.763 -1.622 -2.994", "H -0.619 0.803 2.266", "H -2.560 -1.019 -0.415", "H -0.171 0.194 0.105", "H 1.655 -1.172 1.100", "H 3.029 -0.556 -2.724", "H 2.580 2.344 -0.406", "H -0.128 0.623 -1.442", "H -1.874 -0.174 1.862", "H -2.672 1.316 0.365", "H -3.102 2.813 0.324", "H -0.900 2.368 1.053", "H 0.105 -2.563 0.671", "H -0.400 -0.846 2.339", "H 0.636 2.122 0.976"], "saddle 2": ["O -0.831 0.224 -1.812", "Si -0.879 -1.340 -1.284", "O -0.676 -2.399 -2.524", "O -2.381 -1.656 -0.739", "N 0.387 -1.531 -0.136", "Si 2.669 0.009 -0.307", "O 2.657 -0.319 1.264", "O 2.915 -1.224 -1.357", "O 1.542 1.120 -0.799", "F 4.053 0.863 -0.467", "F 0.668 -0.929 2.699", "F -3.039 -0.143 1.238", "O -2.648 1.913 -0.482", "O -0.321 2.488 0.918", "O -1.146 0.650 2.570", "H 0.010 0.674 -1.569", "H -0.779 1.401 1.993", "H -2.685 -1.109 0.044", "H 0.855 -2.438 -0.160", "H 1.849 -0.569 1.812", "H 3.753 -1.203 -1.847", "H 1.893 1.876 -1.299", "H 0.166 -1.326 0.842", "H -1.951 0.260 2.028", "H -2.926 1.233 0.176", "H -2.115 1.388 -1.117", "H -1.143 2.436 0.370", "H 0.113 -2.311 -3.079", "H -0.367 -0.069 2.645", "H 0.359 2.036 0.378"], "the products' complex": ["O 2.940 0.107 -2.573", "Si 1.672 0.574 -1.669", "O 0.521 -0.512 -1.974", "O 1.321 2.125 -1.882", "N 2.145 0.369 0.076", "Si -2.444 0.468 0.224", "O -2.402 1.980 -0.315", "O -1.944 -0.588 -0.924", "O -1.629 0.272 1.612", "F -4.006 0.155 0.496", "F -0.273 3.316 -0.396", "F -0.716 -1.999 2.089", "O 0.588 2.012 1.756", "O -1.794 -3.052 -0.015", "O 1.668 -2.196 1.064", "H 3.705 0.693 -2.674", "H 0.756 -2.137 1.466", "H 0.663 2.633 -1.284", "H 1.575 0.975 0.725", "H -1.547 2.522 -0.354", "H -1.942 -1.561 -0.662", "H -1.251 -0.652 1.840", "H 3.126 0.622 0.246", "H 1.584 -2.844 0.348", "H 2.017 -0.622 0.416", "H -0.183 1.415 1.864", "H -2.651 -3.454 0.195", "H -0.394 -0.476 -1.593", "H 0.301 2.625 1.036", "H -1.406 -2.769 0.861"], "saddle 3": ["O -0.647 -0.651 -2.925", "Si -0.962 0.117 -1.495", "O -1.879 -0.869 -0.531", "O -1.836 1.455 -1.812", "N 0.520 0.473 -0.736", "Si 1.310 -0.295 0.587", "O 2.915 -0.656 0.429", "O 0.717 -0.072 2.126", "O 0.674 -1.866 0.426", "F 2.124 1.687 0.939", "F 0.113 -3.443 2.198", "F 0.746 3.568 0.896", "O -1.916 2.863 0.496", "O 0.975 -2.842 -2.086", "O -2.096 0.505 2.009", "H -1.390 -0.908 -3.492", "H -1.386 -1.604 -0.124", "H -1.938 2.059 -1.025", "H 0.930 1.362 -1.020", "H 3.495 0.118 0.484", "H 1.040 0.741 2.542", "H 0.861 -2.314 -0.439", "H 0.354 -2.790 1.479", "H 1.355 2.737 0.912", "H -2.020 2.106 1.119", "H -0.992 3.158 0.630", "H 0.481 -2.144 -2.566", "H 1.886 -2.774 -2.413", "H -2.284 -0.025 1.211", "H -1.151 0.306 2.182"], "intermediate 2": ["O -2.783 -1.505 -2.402", "Si -1.371 -0.971 -1.727", "O -0.322 -2.150 -2.181", "O -1.051 0.469 -2.438", "N -1.368 -0.891 -0.019", "Si -1.451 0.371 1.164", "O -0.663 -0.722 2.368", "O -0.128 1.453 1.275", "O -2.689 0.592 2.277", "F -2.215 1.449 0.060", "F 2.097 1.030 2.026", "F 1.115 -2.194 1.898", "O 0.628 2.248 -1.226", "O 2.785 0.688 -0.597", "O 1.944 -1.999 -0.702", "H -3.559 -0.935 -2.304", "H 0.539 -2.138 -1.683", "H -0.449 1.117 -2.000", "H -1.118 -1.796 0.380", "H -0.670 -0.426 3.289", "H 1.105 1.180 1.740", "H -3.359 1.221 1.974", "H 0.307 -1.498 2.127", "H 3.700 0.903 -0.835", "H 0.004 1.989 0.458", "H 0.810 3.092 -1.664", "H 2.726 0.811 0.376", "H 1.498 1.791 -1.119", "H 2.281 -1.076 -0.745", "H 1.652 -2.103 0.231"], "saddle 4": ["O 2.816 -2.251 -1.827", "Si 1.643 -1.264 -1.241", "O 1.246 -0.389 -2.573", "O 2.187 -0.266 -0.043", "N 0.341 -2.114 -0.533", "Si -0.861 -1.658 0.650", "O -1.976 -0.432 0.241", "O -0.964 -2.369 2.167", "O 0.235 -0.413 1.340", "F -0.129 2.242 2.065", "F -1.962 -2.849 0.011", "F 2.971 1.923 -0.376", "O -2.808 1.578 2.008", "O -0.841 1.219 -1.651", "O 0.539 2.901 -0.095", "H 3.212 -2.891 -1.217", "H 0.490 0.224 -2.419", "H 0.195 2.571 1.050", "H 0.040 -2.917 -1.084", "H -2.788 -0.792 -0.148", "H -1.542 -3.145 2.176", "H 2.631 0.878 -0.237", "H -0.105 0.447 1.657", "H 1.309 -0.243 0.718", "H -2.601 0.834 1.402", "H -1.927 1.976 2.148", "H -1.508 1.590 -2.248", "H -1.337 0.660 -1.001", "H 1.484 2.623 -0.218", "H 0.011 2.329 -0.722"], "intermediate 3": ["O -0.238 -1.595 -2.414", "Si -0.068 -2.053 -0.844", "O 1.462 -2.569 -0.534", "O -1.030 -3.382 -0.681", "N -0.494 -0.718 0.128", "Si -0.590 -0.534 1.840", "O 0.777 -0.352 2.783", "O -2.066 -0.228 2.555", "O -0.468 1.378 1.620", "F 1.360 2.322 -1.780", "F -0.664 -2.227 2.098", "F 1.779 1.843 0.441", "O -0.942 1.115 -2.478", "O 3.088 -0.519 0.234", "O -2.216 2.243 -0.206", "H -0.511 -0.660 -2.562", "H 2.090 -1.845 -0.278", "H -1.059 -3.766 0.209", "H -0.548 0.142 -0.410", "H 1.130 -1.189 3.114", "H -2.548 -1.029 2.805", "H 1.550 2.110 -0.764", "H -1.158 1.758 1.000", "H 0.417 1.622 1.217", "H -0.088 1.587 -2.338", "H -1.282 1.435 -3.328", "H 3.804 -0.340 -0.393", "H 2.608 0.339 0.325", "H -1.856 1.905 -1.058", "H -2.237 3.208 -0.304"], "saddle 5": ["O -1.307 -1.900 -2.734", "Si -1.303 -0.626 -1.696", "O -0.619 0.704 -2.321", "O -2.880 -0.381 -1.408", "N -0.387 -1.150 -0.268", "Si -0.654 -0.570 1.425", "O -1.092 1.097 0.858", "O 0.674 0.053 2.241", "O -2.184 -0.663 2.072", "F -0.228 -2.121 2.000", "F -3.247 1.686 0.061", "F 1.812 1.391 -1.864", "O 0.853 2.697 0.153", "O 2.060 -0.868 -0.842", "O 3.176 -0.805 1.573", "H -0.464 -2.205 -3.100", "H 0.337 0.966 -2.171", "H -3.130 0.429 -0.875", "H -0.418 -2.176 -0.235", "H -2.089 1.401 0.529", "H 0.764 1.017 2.248", "H -2.381 -1.513 2.491", "H -0.381 1.737 0.539", "H 2.094 0.067 -1.249", "H 1.277 2.266 -0.642", "H 0.548 3.565 -0.152", "H 2.582 -0.857 0.013", "H 0.902 -1.000 -0.543", "H 3.380 -1.683 1.930", "H 2.304 -0.556 1.966"]}, "run_times": ["search by a learned potential (OrbMol-v2) plus a model of solvation (30 atoms): 537 s on 32 vCPUs (AMD EPYC).", "convergence of saddles, with the descents to their ends, by B3LYP-D4 in C-PCM water, in PySCF, 6 runs (30 atoms): 447 to 980 s each on 16 vCPUs (AMD EPYC, Intel Xeon).", "relaxation of the lowest candidates by B3LYP-D4 in C-PCM water, in PySCF, 7 runs (30 atoms): 258 to 1,501 s each on 16 vCPUs (AMD EPYC, Intel Xeon).", "vibrations by B3LYP-D4 in C-PCM water, in PySCF, 11 runs (30 atoms): 605 to 1,865 s each on 32 vCPUs (AMD EPYC, Intel Xeon).", "def2-TZVPD single points in PySCF, in four functionals in SMD water, and in ωB97M-V also in C-PCM and a vacuum, 13 runs (30 atoms): 689 to 1,118 s each on 8 vCPUs (AMD EPYC, Intel Xeon).", "search by a learned potential (OrbMol-v2) plus a model of solvation, 2 runs (14 to 16 atoms): 177 to 416 s each on 16 vCPUs (AMD EPYC).", "relaxation of the lowest candidates by B3LYP-D4 in C-PCM water, in PySCF (16 atoms): 183 s on 8 vCPUs (AMD EPYC).", "vibrations by B3LYP-D4 in C-PCM water, in PySCF (16 atoms): 183 s on 16 vCPUs (AMD EPYC).", "relaxation of the lowest candidates by B3LYP-D4 in C-PCM water, in PySCF, 4 runs (2 to 14 atoms): 12 to 109 s each on 4 vCPUs (AMD EPYC).", "vibrations by B3LYP-D4 in C-PCM water, in PySCF, 4 runs (2 to 14 atoms): 7 to 177 s each on 4 vCPUs (AMD EPYC).", "search by a learned potential (OrbMol-v2) plus a model of solvation, 3 runs (2 to 10 atoms): 11 to 237 s each on 4 vCPUs (AMD EPYC).", "def2-TZVPD single points in PySCF, in four functionals in SMD water, and in ωB97M-V also in C-PCM and a vacuum, 5 runs (2 to 16 atoms): 11 to 315 s each on 4 vCPUs (AMD EPYC)."]}